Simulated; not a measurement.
{"reaction": "ZnEt2(OH2) → ZnEt2 + H2O", "what": "Loss of OH2 from aquadiethylzinc as a neutral molecule, in the gas", "ligands": {"Et": "ethyl", "OH2": "aqua"}, "about": "Each species is calculated as one uncharged molecule in vacuum, in its lowest form found, whatever its form in a real solid, liquid or vapour. Molecules are chosen to fill series, and some have never been made.", "series": ["Loss of L from ZnEt2L as a neutral molecule, in the gas", "Loss of OH2 from Zn(OH2)Z2 as a neutral molecule, in the gas"], "method": {"program": "The DFT code, in Gaussian basis sets, with all electrons and scalar relativity (X2C).", "structures": "Shapes, conformers and spins were searched with the learned potential OrbMol-v2. The lowest few of each spin were then relaxed in PBE0-D3(BJ), which also gave the harmonic vibrations. That used x2c-TZVPPall on C and H, and the energies' basis on other atoms.", "energies": "Single points on those structures, each with a search for lower electronic states, in x2c-TZVPPall (quadruple zeta from K on) with added diffuse functions, and with no counterpoise correction. Open shells are unrestricted, and so is a singlet where that lowers it. Each species has the spin that is lowest in ωB97M-V, which is the main method. ωB97M(2) is a double hybrid.", "CCSD(T)": "On restricted Hartree–Fock orbitals, in x2c-TZVPPall, plus MP2's change on going to x2c-QZVPPall with added diffuse functions. Hf to Hg instead have cc-pwCVTZ-PP and cc-pwCVQZ-PP, with core potentials. The valence is correlated, with any shells just under it, and the rest is frozen. It isn't extrapolated to a complete basis.", "thermal_terms": "An ideal gas at 1 bar, of rigid rotors with PBE0-D3(BJ)'s unscaled harmonic vibrations. The entropy of modes under about 100 cm⁻¹ is damped by Grimme's formula. Only one conformer counts, so entropies and free energies of floppy molecules are rough. All the methods share these terms, and the spin–orbit shift.", "charges_and_bond_orders": "Intrinsic charges and spin populations come from the DFT code's own form of intrinsic atomic orbitals, and bond orders are Wiberg–Mayer indices in similar orbitals.", "spin_orbit_coupling": "Only degenerate radicals' first-order lowering is counted, from their PBE0 orbitals, or for a free atom from the DFT code's built-in PBE atom."}, "check_against_measurements": "This reaction counts as unchecked, as the check had too few cases like it. On 25 measured binding enthalpies of neutral ligands (mostly CO on transition metals, and amines and ethers on group 13), ωB97M-V is off by a mean of 13 kJ/mol (12%), and misses the marks that were set beforehand.", "check_of_the_search": "Of 139 random reactions that were searched again, with 2.5 times the effort and other random starts, 0 of 263 species and 2 of 32 saddles came out over 4 kJ/mol lower. The largest fall in a barrier was 41 kJ/mol (13%). The reaction enthalpies moved by a mean of 0.1 kJ/mol (0.04%). That leaves out 1 whose repeat hadn't ended.", "products_less_reactants": {"enthalpy_at_298_K_kJ_per_mol": {"ωB97M-V": 22.9, "PBE0-D3(BJ)": 19.6, "r²SCAN-D4": 24.4, "ωB97M(2)": 21.2, "CCSD(T)": 22.0}, "agreement": "The 5 values agree on its sign. They span 5 kJ/mol, or 21% of ωB97M-V's.", "its_parts_kJ_per_mol": {"ωB97M-V electronic energy": 28.2, "spin–orbit shift": 0.0, "PBE0-D3(BJ) zero-point energy": -6.7, "heating to 298 K": 1.4}, "PBE0-D3(BJ)_entropy_at_298_K_J_per_mol_K": 135, "ωB97M-V_Gibbs_energy_at_1_bar_kJ_per_mol": {"298 K": -17, "500 K": -45, "700 K": -71}, "D3(BJ)_dispersion's_part_of_PBE0's_value_kJ_per_mol": 7.3}, "the_broken_bond_in_PBE0-D3(BJ)": {"ligand": "OH2", "distances_Å": {"Zn–O": 2.428}, "bond_order": 0.05, "relaxed_force_constant_N_per_m": 15, "ligand's_intrinsic_charge_e": 0.01, "ligand's_Bader_charge_e": 0.02, "electronic_energy_to_part_the_unrelaxed_fragments_kJ_per_mol": 31, "their_relaxation_afterwards_kJ_per_mol": {"the rest": -6, "the ligand": 0}}, "ceilings_on_the_rate": {"method": "A rough ceiling, as no path was searched: the equilibrium constant, times the rate at which the two products would rejoin if every collision of hard spheres 5 Å across did so, and at most kT/h. A barrier to rejoining, a change of spin or the need to line up makes the real rate lower, perhaps by powers of ten. It's the forward rate alone, in the high-pressure limit, so a small molecule at a reactor's pressure can be far slower, and a surface far faster. The rates aren't checked against measurements, and an error of 10 kJ/mol changes one 8-fold at 300 °C. The methods share their entropies, whose error can be tenfold too, and isn't in the spread.", "200 °C": "In every method it's at the cap that kT/h sets, 10^13.0 per s, so the energies don't limit it.", "300 °C": "In every method it's at the cap that kT/h sets, 10^13.1 per s, so the energies don't limit it.", "400 °C": "In every method it's at the cap that kT/h sets, 10^13.1 per s, so the energies don't limit it."}, "species": [{"species": "ZnEt2(OH2)", "name": "aquadiethylzinc", "formula": "C4H12OZn", "spin": "singlet", "starts_relaxed": {"by the learned potential": 48, "by DFT, until clearly higher": 6}, "in_PBE0-D3(BJ)": {"bonds_to_the_centre": [{"ligand": "Et", "count": 2, "distances_Å": {"Zn–C": 1.957}, "bond_order": 0.53, "relaxed_force_constant_N_per_m": 202, "ligand's_intrinsic_charge_e": -0.6}, {"ligand": "OH2", "count": 1, "distances_Å": {"Zn–O": 2.428}, "bond_order": 0.05, "relaxed_force_constant_N_per_m": 15, "ligand's_intrinsic_charge_e": 0.01}], "angles_degrees": {"C–Zn–C": [166], "C–Zn–O": [97]}, "centre's_charge_e": {"intrinsic": 1.19, "Bader": 0.85}, "dipole_moment_D": 2.29, "highest_filled_level_eV": -6.22, "orbital_gap_eV": 5.55, "zero_point_energy_kJ_per_mol": 401.2, "entropy_at_298_K_J_per_mol_K": 431, "strongest_harmonic_infrared_bands_[cm⁻¹,km/mol]": [[243, 137], [1607, 103], [3011, 137], [3066, 118], [3954, 106]], "atoms_Å": "Zn 0.000 0.000 0.000; C 1.947 0.025 -2.255; C 1.591 0.673 -0.920; H 2.860 0.441 -2.694; H 2.119 -1.052 -2.154; H 1.155 0.165 -2.997; H 1.459 1.752 -1.063; H 2.439 0.581 -0.231; C -2.361 -1.569 0.908; C -1.410 -0.436 1.285; H -3.108 -1.769 1.684; H -2.917 -1.342 -0.007; H -1.829 -2.513 0.745; H -0.929 -0.666 2.243; H -1.988 0.476 1.470; O -0.855 -1.334 -1.840; H -1.344 -2.101 -1.536; H -0.152 -1.654 -2.408"}}, {"species": "ZnEt2", "name": "diethylzinc (DEZ)", "formula": "C4H10Zn", "spin": "singlet", "starts_relaxed": {"by the learned potential": 32, "by DFT, until clearly higher": 2}, "in_PBE0-D3(BJ)": {"bonds_to_the_centre": [{"ligand": "Et", "count": 2, "distances_Å": {"Zn–C": 1.941}, "bond_order": 0.54, "relaxed_force_constant_N_per_m": 216, "ligand's_intrinsic_charge_e": -0.57}], "angles_degrees": {"C–Zn–C": [179]}, "centre's_charge_e": {"intrinsic": 1.14, "Bader": 0.8}, "dipole_moment_D": 0.19, "highest_filled_level_eV": -6.54, "orbital_gap_eV": 6.18, "zero_point_energy_kJ_per_mol": 337.9, "entropy_at_298_K_J_per_mol_K": 377, "strongest_harmonic_infrared_bands_[cm⁻¹,km/mol]": [[576, 42], [637, 30], [3025, 164], [3084, 71], [3103, 85]], "atoms_Å": "Zn 0.000 0.000 0.000; C -0.057 -0.096 -2.931; C 0.087 0.854 -1.741; H -0.003 0.433 -3.888; H 0.727 -0.857 -2.943; H -1.013 -0.626 -2.916; H -0.689 1.626 -1.784; H 1.038 1.394 -1.808; C -1.222 -1.904 1.866; C -0.102 -0.873 1.731; H -1.123 -2.713 1.138; H -1.236 -2.369 2.857; H -2.208 -1.458 1.711; H -0.213 -0.099 2.498; H 0.866 -1.345 1.932"}}, {"species": "H2O", "name": "water", "formula": "H2O", "smiles": "O", "spin": "singlet"}], "run_times": ["search over shapes, conformers and spins, with the learned potential OrbMol-v2, 3 runs (3 to 18 atoms): 13 to 112 s each on 4 vCPUs (AMD EPYC).", "PBE0-D3(BJ) relaxations and vibrations, in the DFT code (18 atoms): 282 s on 8 vCPUs (AMD EPYC).", "single points in four functionals, with PBE0's charges and bond orders, in the DFT code (18 atoms): 89 s on 8 vCPUs (AMD EPYC).", "PBE0-D3(BJ) relaxations and vibrations, in the DFT code, 2 runs (3 to 15 atoms): 7 to 100 s each on 4 vCPUs (AMD EPYC).", "single points in four functionals, with PBE0's charges and bond orders, in the DFT code, 2 runs (3 to 15 atoms): 13 to 84 s each on 4 vCPUs (AMD EPYC).", "CCSD(T) in a triple-zeta basis, and MP2 in a quadruple-zeta one, in the DFT code, 2 runs (15 to 18 atoms): 62 to 300 s each on 16 vCPUs (AMD EPYC).", "CCSD(T) in a triple-zeta basis, and MP2 in a quadruple-zeta one, in the DFT code (3 atoms): 3 s on 4 vCPUs (AMD EPYC).", "PBE0-D3(BJ) single points of the two unrelaxed fragments, in the DFT code (15 atoms): 10 s on 4 vCPUs (AMD EPYC)."]}